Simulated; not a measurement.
{"material": "amorphous Ge₂₀Si₁₂As₅Se₆₃", "family": "infrared chalcogenide glasses", "design": {"base": "Se", "second": "Ge", "second_percent": 20, "third": "As", "third_percent": 5, "fourth": "Si", "fourth_percent": 12}, "nominal_atomic_percent": {"As": 5.0, "Ge": 20.0, "Se": 63.0, "Si": 12.0}, "method": "One cell of this glass, which learned potentials quenched from the melt and DFT then relaxed. One cell's values scatter about the glass's. The melts were cooled under a load, which was chosen to bring six trial glasses near their measured densities. So fast a quench leaves more disorder than a real glass has, and the composition may really crystallise or unmix. VASP then calculated the cells in r²SCAN+rVV10 at one k-point, without spin. A learned potential proposes how the ions follow a strain or a field, and directions in which it slides are pinned. That can leave one cell's modulus a fifth too high. The moduli are Voigt's averages, an upper bound. Neighbours are counted within 0.4 Å of the sum of their covalent radii but not across four-membered rings, and their means are over the atoms. The mean bond length averages each kind of bond's median. The formation energy is from the elements' crystals and molecules, with no correction. The electrons' responses are plain r²SCAN's. The spectrum is of independent electrons on a finer mesh, with the empty bands raised by HSE06's shift. Tauc's line is fitted where α is 100,000 to 400,000 per cm. The index is at 1550 nm, from that spectrum alone. The index leaves out the defects' absorption, below the Tauc gap or under 0.25 eV in r²SCAN. A nearly gapless cell's index can be a fifth from the others'.", "check_against_measurements": {"summary": "Against measurements on chalcogenide films and glasses, this method's mean error, and its root-mean-square error in a change, were: density 3% low and 4% (32 cases, and 1 with no value); Young's modulus 14% low and 20% (32 cases); index 7% high and 11% (18 cases); dielectric constant κ 4% high and 24% (8 cases, and 2 with no value); Tauc gap 22% low and 29% (27 cases). Over amorphous materials of all sorts, they were 1% high and 2% for 50 bond lengths, and 1% high and 13% for 53 coordination numbers. Between like materials the Tauc gap did no better than predicting no change. There were too few cases to judge dielectric constant κ. No formation energy or thermal conductivity was compared.", "properties": {"density": {"bar": "met", "least_change_taken_as_resolved": "10%"}, "Young's modulus": {"bar": "missed, with an error in a change of 20%, against a bar of 13% and 44% for predicting no change", "least_change_taken_as_resolved": "22%"}, "refractive index": {"bar": "missed, with an error in a change of 11%, against a bar of 3.5% and 22% for predicting no change", "least_change_taken_as_resolved": "13%"}, "mean bond length": {"bar": "missed, with an error in a change of 2.7% among films, against a bar of 2% and 22% for predicting no change", "least_change_taken_as_resolved": "4%"}, "mean coordination number": {"bar": "missed, with an error in a change of 13% (15% among films), against a bar of 10% and 69% for predicting no change", "least_change_taken_as_resolved": "17%"}}, "failed": {"Tauc gap, between like materials": "an error in a change of 29%, against a bar of 9% and 24% for predicting no change"}}, "atoms_in_the_cell": {"As": 6, "Ge": 20, "Se": 64, "Si": 12}, "density_g_per_cm3": 3.826, "youngs_modulus_gpa": 14.901, "mean_coordination": 2.647, "mean_bond_length_angstrom": 2.355, "formation_energy_ev_per_atom": -0.264, "static_dielectric_constant": 8.329, "refractive_index": 2.346, "tauc_gap_ev": 1.859, "bulk_modulus_gpa": 12.057, "shear_modulus_gpa": 5.757, "electronic_dielectric_constant": 5.442, "hse06_gap_between_levels_at_gamma_ev": 1.863, "failures": [], "structure_from_the_learned_potential": {"cubic_cell_side_angstrom": 14.516, "positions_angstrom": {"As": [[4.273, 9.637, 4.69], [13.746, 10.637, 6.87], [13.339, 11.692, 10.232], [5.242, 4.265, 8.369], [6.564, 11.143, 9.323], [10.771, 3.044, 10.904]], "Ge": [[9.501, 0.733, 9.184], [1.075, 12.755, 2.379], [12.275, 10.573, 4.018], [10.474, 8.078, 5.448], [3.399, 0.896, 5.522], [13.95, 4.77, 6.079], [2.238, 4.487, 7.311], [1.519, 1.982, 2.337], [6.832, 1.384, 6.898], [4.246, 12.205, 2.658], [9.373, 2.892, 4.696], [7.24, 6.614, 0.341], [4.05, 12.755, 13.622], [3.776, 13.232, 10.3], [12.929, 8.334, 2.042], [1.164, 11.957, 9.529], [11.224, 13.719, 11.972], [5.826, 8.911, 6.41], [12.578, 0.93, 0.523], [0.224, 0.007, 13.723]], "Se": [[11.129, 11.848, 13.384], [5.992, 4.599, 3.203], [13.137, 8.304, 4.422], [8.24, 7.764, 13.069], [11.296, 13.92, 1.945], [5.927, 11.042, 13.564], [6.095, 4.897, 11.66], [5.961, 10.914, 3.585], [2.787, 13.147, 4.291], [8.532, 14.286, 7.287], [1.536, 10.705, 7.564], [5.473, 1.851, 8.788], [4.226, 8.214, 8.011], [4.263, 4.187, 6.148], [14.201, 1.03, 3.531], [10.512, 5.879, 10.203], [1.07, 6.421, 6.505], [10.153, 10.543, 4.941], [12.56, 10.638, 1.676], [10.987, 1.274, 13.098], [8.069, 3.416, 6.601], [4.715, 8.382, 11.636], [7.551, 7.709, 9.614], [7.787, 7.823, 2.291], [5.419, 13.835, 1.34], [9.573, 13.235, 10.397], [8.193, 4.429, 0.193], [9.687, 5.015, 3.692], [2.721, 11.275, 11.217], [2.103, 0.183, 0.874], [3.361, 2.482, 3.6], [2.302, 5.404, 12.667], [11.241, 6.943, 1.15], [12.364, 8.412, 12.387], [8.486, 2.445, 10.503], [7.435, 10.469, 7.21], [13.354, 13.94, 10.998], [13.898, 6.556, 9.507], [13.788, 12.104, 4.937], [8.629, 11.457, 1.613], [4.943, 14.412, 11.886], [4.287, 2.857, 14.048], [8.305, 1.827, 2.867], [1.846, 14.223, 9.296], [3.121, 4.559, 9.488], [5.796, 0.408, 5.076], [12.647, 12.388, 8.058], [11.696, 5.046, 6.817], [7.245, 7.108, 5.773], [8.254, 14.199, 13.979], [0.502, 2.887, 7.026], [4.885, 12.529, 8.337], [11.117, 8.614, 7.817], [11.443, 1.845, 5.17], [1.017, 3.925, 1.101], [4.871, 6.687, 0.21], [13.665, 4.756, 3.746], [0.217, 7.54, 0.736], [13.035, 4.981, 12.928], [11.588, 1.875, 9.009], [4.166, 7.513, 3.604], [0.871, 1.963, 12.359], [2.626, 10.982, 1.504], [11.787, 3.042, 1.404]], "Si": [[2.065, 3.351, 13.683], [6.321, 6.781, 3.705], [8.055, 4.036, 2.414], [7.024, 12.473, 0.332], [12.864, 6.943, 14.075], [12.684, 2.725, 3.449], [12.479, 6.443, 11.276], [9.894, 12.957, 0.462], [6.624, 7.136, 11.599], [5.607, 8.951, 9.626], [4.47, 4.984, 13.282], [11.869, 6.598, 8.437]]}}, "structure_relaxed_by_dft": {"cubic_cell_side_angstrom": 14.683, "positions_angstrom": {"As": [[4.324, 9.797, 4.731], [13.939, 10.715, 6.963], [13.571, 11.85, 10.4], [5.287, 4.278, 8.476], [6.68, 11.221, 9.426], [10.821, 3.044, 11.078]], "Ge": [[9.58, 0.702, 9.333], [1.122, 12.973, 2.467], [12.492, 10.719, 4.081], [10.696, 8.185, 5.484], [3.418, 1.057, 5.59], [14.083, 4.79, 6.137], [2.231, 4.449, 7.363], [1.478, 2.042, 2.38], [6.909, 1.403, 7.001], [4.298, 12.41, 2.67], [9.455, 2.965, 4.77], [7.272, 6.653, 0.323], [4.128, 12.957, 13.773], [3.899, 13.349, 10.399], [13.055, 8.423, 2.072], [1.228, 12.104, 9.68], [11.446, 13.934, 12.105], [5.886, 9.031, 6.446], [12.768, 0.946, 0.55], [0.29, 14.662, 13.927]], "Se": [[11.37, 12.064, 13.534], [6.021, 4.713, 3.246], [13.32, 8.428, 4.459], [8.306, 7.754, 13.199], [11.364, 14.119, 1.933], [5.951, 11.173, 13.739], [6.12, 4.94, 11.777], [6.003, 11.089, 3.615], [2.881, 13.404, 4.322], [8.55, 14.421, 7.457], [1.508, 10.693, 7.797], [5.551, 1.87, 8.899], [4.314, 8.321, 8.073], [4.291, 4.171, 6.24], [14.275, 1.057, 3.486], [10.648, 5.966, 10.315], [1.072, 6.405, 6.585], [10.381, 10.68, 5.036], [12.702, 10.741, 1.718], [11.124, 1.293, 13.258], [8.179, 3.419, 6.724], [4.792, 8.466, 11.731], [7.64, 7.773, 9.743], [7.84, 7.902, 2.251], [5.489, 13.995, 1.269], [9.777, 13.379, 10.542], [8.257, 4.477, 0.256], [9.735, 5.104, 3.78], [2.807, 11.393, 11.33], [2.14, 0.241, 0.951], [3.285, 2.652, 3.661], [2.316, 5.406, 12.826], [11.356, 7.023, 1.179], [12.455, 8.473, 12.569], [8.544, 2.412, 10.652], [7.541, 10.521, 7.318], [13.585, 14.134, 11.104], [14.023, 6.671, 9.64], [14.068, 12.19, 5.012], [8.741, 11.602, 1.54], [5.108, 14.515, 11.982], [4.323, 2.894, 14.215], [8.371, 1.922, 2.925], [1.969, 14.349, 9.373], [3.13, 4.526, 9.543], [5.819, 0.527, 5.148], [12.814, 12.419, 8.202], [11.836, 5.131, 6.889], [7.347, 7.286, 5.73], [8.361, 14.31, 14.051], [0.461, 2.874, 7.045], [4.994, 12.612, 8.434], [11.257, 8.676, 7.88], [11.545, 1.926, 5.211], [0.99, 3.955, 1.086], [4.9, 6.728, 0.162], [13.768, 4.807, 3.795], [0.152, 7.602, 0.743], [13.154, 5.049, 13.06], [11.654, 1.909, 9.178], [4.218, 7.684, 3.614], [0.929, 1.921, 12.542], [2.631, 11.176, 1.584], [11.9, 3.076, 1.409]], "Si": [[2.085, 3.355, 13.861], [6.369, 6.91, 3.698], [8.1, 4.133, 2.489], [7.118, 12.609, 0.276], [12.967, 6.996, 14.244], [12.776, 2.784, 3.46], [12.596, 6.53, 11.409], [10.027, 13.12, 0.413], [6.682, 7.182, 11.711], [5.704, 9.025, 9.714], [4.497, 5.014, 13.409], [11.999, 6.669, 8.542]]}}, "run_times": ["melt and quench on a learned NEP in LAMMPS, and an anneal on PET-MAD-S 1.6, 6 runs (98 to 102 atoms): 670 to 1,155 s each on 4 vCPUs (AMD EPYC, Intel Xeon).", "r²SCAN+rVV10 relaxation in VASP, 6 runs (98 to 102 atoms): 418 to 1,386 s each on 16 vCPUs (AMD EPYC, Intel Xeon).", "r²SCAN response to a field in VASP, 4 runs (98 to 102 atoms): 977 to 1,937 s each on 16 vCPUs (AMD EPYC, Intel Xeon).", "r²SCAN+rVV10 force constants in VASP, 4 runs (98 to 102 atoms): 409 to 655 s each on 16 vCPUs (AMD EPYC, Intel Xeon).", "r²SCAN+rVV10 elastic constants in VASP, 6 runs (98 to 102 atoms): 661 to 1,001 s each on 16 vCPUs (AMD EPYC, Intel Xeon).", "HSE06 levels in VASP, 4 runs (98 to 102 atoms): 137 to 190 s each on 16 vCPUs (AMD EPYC, Intel Xeon).", "r²SCAN optical spectrum in VASP, 4 runs (98 to 102 atoms): 361 to 513 s each on 16 vCPUs (Intel Xeon)."]}